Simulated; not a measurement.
{"formula": "CsRb2SrBr5", "space_group": "Immm", "property": "electric field gradients and quadrupole couplings", "method": {"name": "r²SCAN+rVV10", "program": "dft", "known_error": "In our tests on 74 crystals, 83 quadrupole couplings of various elements lay typically 10% from the measured ones, and within 25% four times in five, though small ones can be far off."}, "notes": ["The gradients are for atoms at rest. Vzz is the tensor's principal value of largest size. A coupling is the size of eQVzz/h, for the isotope's tabulated quadrupole moment Q (Stone, IAEA, INDC(NDS)-0833, 2021). A site's number counts its element's sites in the structure's order.", "The remaining notes are on the crystal's structure and ground state.", "The gap of a halide in r²SCAN+rVV10 is typically 25 to 35% too narrow, by our tests."], "caution": "Some of these results are doubtful; see the notes after them.", "structure": {"cell": {"a": 5.723, "b": 8.068, "c": 16.555}, "sites": [["Cs", "2a", 0, 0, 0], ["Rb", "4j", 0.5, 0, 0.295], ["Sr", "2c", 0.5, 0.5, 0], ["Br", "2d", 0.5, 0, 0.5], ["Br", "8l", 0, 0.2531, 0.3673]], "relaxed_in": "r²SCAN+rVV10", "starting_structure": "a calculated one from the Alexandria database"}, "values": {"sites": {"Cs": {"Vzz_1e21_V_per_m2": -2.61, "asymmetry": 0.99, "isotope": "133Cs", "quadrupole_coupling_size_MHz": 0.217, "highest_NQR_line_MHz": 0.042}, "Rb": {"Vzz_1e21_V_per_m2": -2.84, "asymmetry": 0.28, "isotope": "87Rb", "quadrupole_coupling_size_MHz": 9.18, "highest_NQR_line_MHz": 4.65}, "Sr": {"Vzz_1e21_V_per_m2": 1.69, "asymmetry": 0.31, "isotope": "87Sr", "quadrupole_coupling_size_MHz": 12.5, "highest_NQR_line_MHz": 2.07}, "Br1": {"Vzz_1e21_V_per_m2": -1.38, "asymmetry": 0.38, "Vzz_axis": "along c", "isotope": "79Br", "quadrupole_coupling_size_MHz": 10.3, "highest_NQR_line_MHz": 5.28}, "Br2": {"Vzz_1e21_V_per_m2": -3.6, "asymmetry": 0.04, "Vzz_axis": "at 64° to its shortest bond (to Sr)", "isotope": "79Br", "quadrupole_coupling_size_MHz": 26.9, "highest_NQR_line_MHz": 13.4}}}, "ground_state": {"method": "r²SCAN+rVV10", "program": "dft", "energy_above_hull_meV_per_atom": 60, "magnetic_order": "none"}, "notes_on_the_results": {"notes": ["By Löwdin's projections, Br1's p orbital along the axis of Vzz holds 1.86 electrons, and the two across it 1.81 each on average; Br2's p orbital along the axis of Vzz holds 1.88 electrons, and the two across it 1.87 each on average. These counts move charge from anions to cations, so they compare only between sites with like neighbours, and to about 0.03 electron. In our tests an imbalance of under 0.2 electron followed the gradient poorly.", "Where the asymmetry is near 1, Vzz's sign and axis say little."]}, "run_times": {"this_property": ["r²SCAN+rVV10 single point with electric field gradients (9 atoms, 120 k-points): 31 s on 4 vCPUs (Intel Xeon).", "r²SCAN+rVV10 single point (9 atoms, 120 k-points): 32 s on 4 vCPUs (Intel Xeon).", "Together these used 4.2 vCPU-minutes."]}}